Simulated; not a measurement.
{"material": "amorphous Si₅₄Al₄₆ oxynitride with 11% N", "family": "silicate glasses and oxynitrides", "design": {"base": "Si", "second": "Al", "second_percent": 46, "third": null, "third_percent": 0, "fourth": null, "fourth_percent": 0, "nitrogen": 11}, "nominal_atomic_percent": {"Al": 17.18, "N": 6.89, "O": 55.76, "Si": 20.17}, "method": "One cell of this glass, which learned potentials quenched from the melt and DFT then relaxed. One cell's values scatter about the glass's. Springs kept the hot anions from pairing. So fast a quench leaves more disorder than a real glass has, and the composition may really crystallise or unmix. VASP then calculated the cells in r²SCAN+rVV10 at one k-point, without spin. A cell counts as relaxed if no force is over 0.15 eV/Å. A learned potential proposes how the ions follow a strain or a field, and directions in which it slides are pinned. That can leave one cell's modulus a fifth too high. The moduli are Voigt's averages, an upper bound. Neighbours are counted within 1.32 times the cation's usual distance to its three nearest anions, and their means are over the cations. The mean bond length averages each kind of bond's median. The formation energy is from the elements' crystals and molecules, whose runs had their own cutoff and k-meshes, with no correction. The electrons' responses are plain r²SCAN's. The spectrum is of independent electrons on a finer mesh, with the empty bands raised by HSE06's shift. Tauc's line is fitted where α is 30,000 to 200,000 per cm, and no gap is given where it ends well below the cells' lowest transitions. The index is at 633 nm, from ε∞ in a finite field, with that spectrum's dispersion.", "check_against_measurements": {"summary": "Against measurements on dense films and bulk glasses of oxides and oxynitrides, this method's mean error, and its root-mean-square error in a change, were: density 1% low and 5% (45 cases); Young's modulus 18% low and 21% (29 cases); index 1% high and 3% (34 cases); dielectric constant κ 3% low and 37% (76 cases); Tauc gap 13% low and 23% (31 cases, and 1 with no value). Over amorphous materials of all sorts, they were 1% high and 2% for 50 bond lengths, and 1% high and 13% for 53 coordination numbers. No formation energy or thermal conductivity was compared.", "properties": {"density": {"bar": "met", "least_change_taken_as_resolved": "12%"}, "Young's modulus": {"bar": "missed, with an error in a change of 21% (23% among films), against a bar of 11% and 64% for predicting no change", "least_change_taken_as_resolved": "26%"}, "refractive index": {"bar": "missed, with an error in a change of 4.1% among films, against a bar of 3.5% and 19% for predicting no change", "least_change_taken_as_resolved": "7%"}, "dielectric constant κ": {"bar": "missed, with an error in a change of 37% (45% among films), against a bar of 15% and 90% for predicting no change", "least_change_taken_as_resolved": "45%"}, "Tauc gap": {"bar": "missed, with an error in a change of 23%, against a bar of 9% and 39% for predicting no change", "least_change_taken_as_resolved": "26%"}, "mean bond length": {"bar": "missed, with an error in a change of 2.7% among films, against a bar of 2% and 22% for predicting no change", "least_change_taken_as_resolved": "4%"}, "mean coordination number": {"bar": "missed, with an error in a change of 13% (15% among films), against a bar of 10% and 69% for predicting no change", "least_change_taken_as_resolved": "17%"}}}, "atoms_in_the_cell": {"Al": 17, "N": 7, "O": 55, "Si": 20}, "density_g_per_cm3": 2.655, "youngs_modulus_gpa": 114.808, "mean_coordination": 4.135, "mean_bond_length_angstrom": 1.718, "formation_energy_ev_per_atom": -2.799, "static_dielectric_constant": 6.355, "refractive_index": 1.606, "tauc_gap_ev": 6.188, "bulk_modulus_gpa": 86.033, "shear_modulus_gpa": 44.932, "electronic_dielectric_constant": 2.542, "hse06_gap_between_levels_at_gamma_ev": 5.011, "failures": [], "structure_from_the_learned_potential": {"cubic_cell_side_angstrom": 10.782, "positions_angstrom": {"Al": [[10.775, 2.33, 4.642], [1.751, 9.294, 1.62], [7.324, 3.925, 10.229], [0.698, 4.998, 2.966], [5.896, 7.751, 1.93], [7.163, 5.432, 7.421], [10.038, 7.813, 3.352], [4.451, 6.425, 5.79], [7.785, 5.821, 1.73], [9.418, 6.406, 5.911], [8.396, 8.004, 8.661], [6.876, 1.191, 4.488], [0.912, 5.028, 8.084], [6.663, 5.691, 4.328], [0.462, 1.469, 7.048], [5.686, 0.077, 2.235], [8.435, 9.339, 5.664]], "N": [[3.529, 1.913, 7.48], [8.811, 8.614, 10.467], [8.075, 2.536, 4.891], [7.392, 4.313, 2.903], [2.786, 6.78, 4.983], [3.035, 10.761, 9.582], [0.256, 6.472, 4.004]], "O": [[4.414, 6.566, 9.949], [0.775, 8.269, 6.14], [8.579, 6.525, 7.539], [5.634, 10.473, 3.983], [2.325, 4.432, 3.245], [5.793, 0.936, 8.412], [4.476, 0.554, 1.189], [6.774, 9.316, 6.124], [1.955, 6.071, 8.952], [4.708, 8.206, 4.902], [10.285, 9.492, 3.689], [7.768, 3.826, 7.255], [3.705, 3.41, 5.228], [8.926, 7.816, 4.946], [0.276, 5.9, 6.543], [7.807, 2.464, 9.584], [4.146, 6.048, 7.434], [4.411, 10.365, 6.424], [3.226, 8.305, 8.404], [2.981, 2.229, 10.416], [1.103, 1.666, 8.579], [4.29, 7.592, 2.453], [1.871, 3.966, 7.143], [6.517, 6.642, 0.629], [2.362, 8.964, 3.253], [1.894, 0.235, 1.338], [6.548, 9.421, 1.41], [6.904, 6.882, 3.062], [2.273, 8.595, 0.09], [9.12, 7.008, 1.91], [4.846, 5.412, 4.219], [8.61, 4.854, 0.305], [0.844, 9.291, 8.651], [8.192, 1.161, 7.454], [8.791, 10.571, 1.704], [10.404, 6.627, 10.348], [8.423, 5.253, 4.969], [6.606, 1.606, 2.666], [1.508, 1.991, 5.567], [10.592, 4.343, 9.286], [10.064, 2.592, 6.383], [6.675, 7.747, 8.943], [0.248, 4.769, 1.301], [5.859, 1.595, 5.863], [6.605, 5.206, 9.16], [6.188, 3.554, 0.679], [6.266, 6.09, 6.04], [0.027, 10.708, 6.479], [10.302, 1.276, 3.395], [4.719, 3.329, 2.804], [10.253, 3.829, 3.802], [8.227, 10.68, 4.399], [7.527, 10.776, 10.017], [9.251, 9.015, 7.385], [0.188, 8.426, 1.602]], "Si": [[9.45, 10.739, 3.217], [3.796, 4.191, 3.811], [6.209, 3.184, 2.213], [10.279, 5.029, 10.697], [4.922, 1.023, 7.04], [3.09, 0.736, 0.387], [0.143, 9.295, 7.209], [2.703, 2.894, 6.354], [8.4, 2.543, 6.567], [3.392, 7.875, 3.784], [1.169, 6.849, 5.39], [8.592, 3.88, 4.065], [3.374, 6.71, 8.671], [9.917, 7.741, 0.604], [7.974, 9.855, 0.474], [5.389, 9.603, 5.394], [2.665, 1.521, 8.947], [5.995, 6.611, 9.834], [7.321, 1.139, 8.877], [2.348, 9.235, 9.407]]}}, "structure_relaxed_by_dft": {"cubic_cell_side_angstrom": 10.772, "positions_angstrom": {"Al": [[10.771, 2.343, 4.633], [1.751, 9.288, 1.627], [7.309, 3.924, 10.213], [0.706, 4.989, 2.948], [5.897, 7.746, 1.934], [7.14, 5.432, 7.426], [10.03, 7.801, 3.347], [4.455, 6.417, 5.793], [7.778, 5.82, 1.727], [9.39, 6.399, 5.926], [8.381, 7.999, 8.66], [6.874, 1.179, 4.477], [0.892, 5.024, 8.061], [6.663, 5.704, 4.334], [0.45, 1.477, 7.045], [5.679, 0.071, 2.235], [8.433, 9.325, 5.665]], "N": [[3.53, 1.922, 7.474], [8.8, 8.612, 10.455], [8.067, 2.532, 4.876], [7.383, 4.307, 2.887], [2.792, 6.759, 4.985], [3.019, 10.756, 9.57], [0.281, 6.469, 3.975]], "O": [[4.396, 6.555, 9.957], [0.784, 8.259, 6.135], [8.561, 6.517, 7.55], [5.628, 10.453, 3.977], [2.327, 4.419, 3.24], [5.788, 0.938, 8.403], [4.472, 0.542, 1.186], [6.775, 9.307, 6.123], [1.944, 6.055, 8.94], [4.703, 8.19, 4.91], [10.284, 9.478, 3.682], [7.745, 3.829, 7.239], [3.709, 3.408, 5.225], [8.93, 7.805, 4.946], [0.261, 5.894, 6.528], [7.813, 2.469, 9.569], [4.155, 6.025, 7.438], [4.4, 10.347, 6.425], [3.228, 8.287, 8.397], [2.99, 2.234, 10.41], [1.102, 1.683, 8.572], [4.292, 7.584, 2.458], [1.871, 3.981, 7.124], [6.512, 6.639, 0.634], [2.358, 8.953, 3.257], [1.888, 0.236, 1.336], [6.541, 9.41, 1.412], [6.91, 6.883, 3.062], [2.303, 8.589, 0.108], [9.119, 6.996, 1.906], [4.857, 5.4, 4.222], [8.589, 4.856, 0.298], [0.845, 9.264, 8.657], [8.188, 1.157, 7.44], [8.778, 10.572, 1.709], [10.382, 6.619, 10.324], [8.415, 5.254, 4.954], [6.604, 1.595, 2.659], [1.5, 1.999, 5.565], [10.561, 4.336, 9.256], [10.049, 2.605, 6.37], [6.655, 7.751, 8.94], [0.242, 4.759, 1.286], [5.855, 1.577, 5.846], [6.586, 5.204, 9.158], [6.171, 3.539, 0.667], [6.269, 6.107, 6.041], [0.027, 10.699, 6.486], [10.295, 1.28, 3.394], [4.718, 3.309, 2.809], [10.242, 3.835, 3.79], [8.227, 10.664, 4.4], [7.51, 0.008, 10.02], [9.245, 8.999, 7.381], [0.19, 8.429, 1.584]], "Si": [[9.45, 10.728, 3.217], [3.8, 4.187, 3.808], [6.204, 3.174, 2.205], [10.256, 5.019, 10.674], [4.913, 1.022, 7.033], [3.088, 0.739, 0.387], [0.149, 9.279, 7.21], [2.701, 2.898, 6.347], [8.383, 2.545, 6.554], [3.386, 7.861, 3.79], [1.17, 6.841, 5.369], [8.58, 3.88, 4.052], [3.369, 6.69, 8.668], [9.908, 7.738, 0.594], [7.968, 9.851, 0.475], [5.385, 9.588, 5.396], [2.664, 1.53, 8.94], [5.979, 6.61, 9.832], [7.317, 1.142, 8.87], [2.352, 9.218, 9.405]]}}, "run_times": ["melt and quench on the learned potential PET-MAD-S 1.6 (with VASP's single points, to correct its pressure), 6 runs (99 to 102 atoms): 5,809 to 8,549 s each on 4 vCPUs (AMD EPYC).", "r²SCAN+rVV10 relaxation in VASP, 6 runs (99 to 102 atoms): 184 to 722 s each on 16 vCPUs (AMD EPYC, Intel Xeon).", "r²SCAN response to a field in VASP, 4 runs (99 atoms): 986 to 1,253 s each on 16 vCPUs (AMD EPYC).", "r²SCAN+rVV10 force constants in VASP, 4 runs (99 atoms): 358 to 582 s each on 16 vCPUs (AMD EPYC, Intel Xeon).", "r²SCAN+rVV10 elastic constants in VASP, 6 runs (99 to 102 atoms): 699 to 1,250 s each on 16 vCPUs (AMD EPYC, Intel Xeon).", "HSE06 levels in VASP, 4 runs (99 atoms): 75 to 199 s each on 16 vCPUs (AMD EPYC, Intel Xeon).", "r²SCAN optical spectrum in VASP, 4 runs (99 atoms): 374 to 767 s each on 16 vCPUs (AMD EPYC, Intel Xeon)."]}